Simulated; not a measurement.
{"formula": "TlAgPbCl4", "space_group": "P2_1/m", "property": "Bader charges", "method": {"name": "r²SCAN+rVV10, with Bader's analysis of the density", "program": "our DFT code", "known_error": "In our tests on over 100 crystals, our DFT code's and VASP's mean charges of an element differed by 0.01 e in the median, and by about 0.3 e at most, in perchlorates, where our DFT code's match a calculation with all the electrons."}, "notes": ["A Bader charge is not an oxidation state: in a salt it's usually smaller, and in an alloy it also counts how the atoms share the space.", "Our own script averages the atoms' charges, and gives any maximum of the density on a bond between two like atoms of a non-metal or metalloid to those atoms.", "The values leave out spin–orbit coupling.", "The remaining notes are on the crystal's structure and ground state.", "r²SCAN+rVV10 puts Cu's and Ag's filled d levels too high, so such a compound's gap is typically 1 to 2 eV too narrow, and can close.", "With spin–orbit coupling a gap in r²SCAN+rVV10 is usually too narrow, so it needn't be nearer the real one than the gap without."], "values": {"mean_charges_e": {"Tl": 0.76, "Ag": 0.53, "Pb": 1.34, "Cl": -0.66}, "mean_basin_volumes_Å3": {"Tl": 30.9, "Ag": 20.5, "Pb": 23.3, "Cl": 28.8}}, "structure": {"cell": {"a": 6.917, "b": 6.697, "c": 8.792, "beta": 111.15}, "sites": [["Tl", "2e", 0.2344, 0.25, 0.0557], ["Ag", "2e", 0.7489, 0.25, 0.7073], ["Pb", "2e", 0.2333, 0.25, 0.5633], ["Cl", "2e", 0.548, 0.25, 0.397], ["Cl", "2e", 0.5638, 0.25, 0.8979], ["Cl", "4f", 0.0315, 0.5102, 0.7167]], "relaxed_in": "r²SCAN+rVV10", "starting_structure": "a calculated one from the Alexandria database"}, "ground_state": {"method": "r²SCAN+rVV10", "program": "our DFT code", "energy_above_hull_meV_per_atom": 71, "magnetic_order": "none"}, "run_times": {"this_property": ["Our DFT code, r²SCAN+rVV10 single point with Bader charges (14 atoms, 96 k-points): 17 s on 16 vCPUs (Intel Xeon)."]}}